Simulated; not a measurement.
{"formula": "C10H13ClN3O3P", "space_group": "P-1", "property": "spin–orbit splittings at the band edges", "method": {"name": "r²SCAN with spin–orbit coupling", "program": "dft", "known_error": "In our tests on 11 semiconductors with no atom heavier than tellurium, r²SCAN's split-off energies were typically 5% under the measured ones (in Carrier and Wei, arXiv:cond-mat/0403409), while its gaps are usually too narrow, and its spin splittings have had only one test against measurement (Sakano et al., arXiv:1205.3005)."}, "notes": ["The bands, and so the gap, were made self-consistent with spin–orbit coupling, with no atom moved.", "The crystal has an inversion, which with time reversal keeps every level twofold, so no band's spins are split.", "Coordinates of k are in the reciprocal axes of the conventional cell.", "The remaining notes are on the crystal's structure and ground state.", "In a crystal of molecules, the gap in r²SCAN+rVV10 was typically 35 to 45% narrower than by G₀W₀ in our tests."], "structure": {"cell": {"a": 7.73, "b": 8.013, "c": 10.128, "alpha": 93.02, "beta": 98.45, "gamma": 95.45}, "sites": [["C", "2i", 0.0618, 0.2597, 0.5046], ["C", "2i", 0.1086, 0.8656, 0.1081], ["C", "2i", 0.152, 0.1751, 0.4015], ["C", "2i", 0.1667, 0.6499, 0.9706], ["C", "2i", 0.2403, 0.6595, 0.2054], ["C", "2i", 0.2425, 0.5705, 0.0803], ["C", "2i", 0.3235, 0.422, 0.1077], ["C", "2i", 0.367, 0.4266, 0.2448], ["C", "2i", 0.386, 0.1046, 0.8389], ["C", "2i", 0.4205, 0.0059, 0.7167], ["H", "2i", 0.0542, 0.9854, 0.1145], ["H", "2i", 0.0807, 0.7601, 0.524], ["H", "2i", 0.1011, 0.3949, 0.5134], ["H", "2i", 0.0957, 0.2109, 0.6026], ["H", "2i", 0.1144, 0.22, 0.3022], ["H", "2i", 0.1268, 0.0384, 0.3944], ["H", "2i", 0.2983, 0.959, 0.6513], ["H", "2i", 0.2921, 0.0325, 0.89], ["H", "2i", 0.3345, 0.6046, 0.4052], ["H", "2i", 0.3322, 0.2206, 0.8088], ["H", "2i", 0.3467, 0.3238, 0.0378], ["H", "2i", 0.5054, 0.0793, 0.6593], ["H", "2i", 0.5077, 0.1376, 0.9086], ["P", "2i", 0.4721, 0.2813, 0.3471], ["O", "2i", 0.3415, 0.2146, 0.4425], ["O", "2i", 0.361, 0.6503, 0.5683], ["O", "2i", 0.4896, 0.1383, 0.2389], ["N", "2i", 0.1008, 0.7944, 0.9832], ["N", "2i", 0.1753, 0.8058, 0.222], ["N", "2i", 0.3165, 0.5703, 0.3033], ["Cl", "2i", 0.1589, 0.5599, 0.8104]], "relaxed_in": "r²SCAN+rVV10", "starting_structure": "a measured one from the Crystallography Open Database"}, "values": {"r²SCAN_gap_without_the_coupling_eV": 3.4, "r²SCAN_gap_with_the_coupling_eV": 3.4, "valence_top_at": "zone-boundary point k = (0.5, −0.5, 0)", "conduction_bottom_at": "zone-boundary point k = (−0.5, 0.5, 0.5)", "valence_spin_splitting_meV": 0, "valence_spin_splitting_coefficient_α_eV_Å": 0, "conduction_spin_splitting_meV": 0, "conduction_spin_splitting_coefficient_α_eV_Å": 0}, "ground_state": {"method": "r²SCAN+rVV10", "program": "dft", "energy_above_hull_meV_per_atom": 268, "magnetic_order": "none"}, "notes_on_the_results": {"notes": ["Without the coupling, neither edge is a threefold level that lies clear of the other bands, so no split-off energy is given.", "The remaining notes are on the crystal's structure and ground state.", "Its volume ends 7% smaller than in the measured structure from which it began. The calculation leaves out thermal and zero-point expansion."]}, "run_times": {"this_property": ["r²SCAN single point, 2 runs (62 atoms): 6 s (18 k-points) and 33 s (72 k-points) on 16 vCPUs.", "r²SCAN single point with band energies, 2 runs (62 atoms, 18 k-points): 16 s (bands at 67 k-points) and 42 s (bands at 96 k-points) on 16 vCPUs.", "r²SCAN+SOC single point with band energies (62 atoms, 18 k-points, with a search for the band edges over many further k-points): 37 s on 16 vCPUs (Intel Xeon).", "Together these used 36 vCPU-minutes."]}}